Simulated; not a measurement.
{"formula": "MnIn3Br5", "space_group": "I4/mcm", "property": "Bader charges", "method": {"name": "r²SCAN+U+rVV10 (U = 1.7 eV on Mn), with Bader's analysis of the density", "program": "our DFT code", "known_error": "In our tests on over 100 crystals, our DFT code's and VASP's mean charges of an element differed by 0.01 e in the median, and by about 0.3 e at most, in perchlorates, where our DFT code's match a calculation with all the electrons."}, "notes": ["A Bader charge is not an oxidation state: in a salt it's usually smaller, and in an alloy it also counts how the atoms share the space.", "Our own script averages the atoms' charges, and gives any maximum of the density on a bond between two like atoms of a non-metal or metalloid to those atoms.", "The remaining notes are on the crystal's structure and ground state.", "In our tests on five chlorides and bromides, the gap in r²SCAN with a U was up to 1.5 eV too narrow.", "r²SCAN+U+rVV10 can choose the wrong magnetic order, or give one to a crystal that really has none."], "structure": {"cell": {"a": 8.257, "c": 16.106}, "sites": [["Mn", "4b", 0, 0.5, 0.25], ["In", "4a", 0, 0, 0.25], ["In", "8h", 0.1458, 0.6458, 0], ["Br", "4c", 0, 0, 0], ["Br", "16l", 0.1672, 0.6672, 0.3483]], "relaxed_in": "r²SCAN+U+rVV10 (U = 1.7 eV on Mn)", "starting_structure": "a calculated one from the Alexandria database"}, "values": {"mean_charges_e": {"Mn": 1.3, "In": 0.74, "Br": -0.7}, "mean_basin_volumes_Å3": {"Mn": 14.3, "In": 28.5, "Br": 35.0}}, "ground_state": {"method": "r²SCAN+U+rVV10", "program": "our DFT code", "energy_above_hull_meV_per_atom": 41, "magnetic_order": "antiferromagnetic"}, "run_times": {"this_property": ["Our DFT code, r²SCAN+U+rVV10 single point with Bader charges (18 atoms, 75 k-points, spin-polarised): 24 s on 16 vCPUs (AMD EPYC)."]}}